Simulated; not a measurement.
{"formula": "MgCrSnCl6", "space_group": "Cc", "property": "relaxed structure and formation energy", "method": {"name": "r²SCAN+U+rVV10 (U = 1 eV on Cr)", "program": "dft", "known_error": "On oxides and halides with a U in our tests, it missed measured formation enthalpies by 0.03 eV per atom and volumes by 2% on average. Its competing phases and elements may have used any of our builds. Put on one zero, their energies agreed within 0.13 meV per atom in nine of ten, but about one magnetic run in fifty ended in another state."}, "notes": ["A learned potential took the relaxation's first steps, and DFT finished it. No distortion of lower symmetry was looked for, except any that an order of spins or orbitals brings, so the crystal may be unstable against one.", "The values with spin–orbit coupling rest on a further run, with no atom moved and the spins started along c. All the others leave it out.", "The hull is built from a list of measured and predicted phases of these elements, in the same method. Most of those were relaxed by a learned potential and then loosely by DFT, which in a few left the potential's cell as it was.", "The energies of the metals with a U, and of O₂, F₂ and Cl₂, each have a shift that is fitted to measured formation enthalpies.", "A label such as Cl1 counts that element's sites, in the structure's order.", "Through its 6 Cl, Mg shares edges with 3 Cr, and corners with 6 Sn. Through its 6 Cl, Cr shares edges with 3 Mg, and corners with 6 Sn. Through its 6 Cl, Sn shares corners with 6 Mg and 6 Cr.", "The formation energy is relative to hcp Mg, Cr's fitted energy, grey Sn and Cl₂'s fitted energy.", "Our list of phases has no other structure of this formula, so none was compared.", "In our tests on five chlorides and bromides, the gap in r²SCAN with a U was up to 1.5 eV too narrow.", "r²SCAN+U+rVV10 can choose the wrong magnetic order, or give one to a crystal that really has none.", "With a U, an order of the d orbitals can distort a crystal far more than it really does."], "caution": "Some of these results are doubtful; see the notes after them.", "structure": {"cell": {"a": 6.333, "b": 11.384, "c": 12.266, "beta": 91.75}, "sites": [["Mg", "4a", 0, 0.1646, 0], ["Cr", "4a", 0.0001, 0.1646, 0.5], ["Sn", "4a", 0.4828, 0.0028, 0.7512], ["Cl", "4a", 0.1371, 0.0121, 0.8711], ["Cl", "4a", 0.1691, 0.3081, 0.3891], ["Cl", "4a", 0.1763, 0.3191, 0.8913], ["Cl", "4a", 0.31, 0.1707, 0.1268], ["Cl", "4a", 0.3135, 0.1823, 0.6177], ["Cl", "4a", 0.3593, 0.4953, 0.1024]], "relaxed_in": "r²SCAN+U+rVV10 (U = 1 eV on Cr)", "before_relaxation": {"source": "a calculated one from the Alexandria database", "space_group": "P-31c", "cell": {"a": 6.48, "c": 12.475}, "sites": [["Mg", "2c", "1/3", "2/3", 0.25], ["Cr", "2d", "2/3", "1/3", 0.25], ["Sn", "2b", 0, 0, 0], ["Cl", "12i", 0.0039, 0.3623, 0.6369]]}}, "values": {"formation_energy_eV_per_atom": -1.514, "energy_above_hull_meV_per_atom": 34, "band_gap_eV": 1.5, "gap_is_direct": false, "least_direct_gap_eV": 1.52, "density_g_per_cm3": 3.06, "volume_Å3_per_atom": 24.55, "magnetic_order": "ferromagnetic", "kind_of_order_is_decided_in_this_method": false, "net_moment_μB_per_formula_unit": 4.0, "formation_energy_with_spin_orbit_eV_per_atom": -1.51, "band_gap_with_spin_orbit_eV": 1.5, "dimensions_of_bonding": 3, "is_polar": true, "nearest_neighbours_Å": {"Cr–Cl": 2.4, "Mg–Cl": 2.47, "Sn–Cl": 2.68}, "neighbours": {"Mg": "6 Cl at 2.47 to 2.57 Å [MgCl₆ octahedron, angles 80 to 98°]", "Cr": "6 Cl at 2.40 to 2.74 Å [CrCl₆ octahedron, uneven bonds, angles 83 to 98°]", "Sn": "6 Cl at 2.68 to 3.05 Å [SnCl₆ octahedron, uneven bonds, angles 86 to 94°]", "Cl1 and Cl4": "1 Mg at 2.47 to 2.52 Å, 1 Sn at 2.68 to 2.71 Å and 1 Cr at 2.72 to 2.74 Å", "Cl2, Cl3, Cl5 and Cl6": "1 Cr at 2.40 to 2.43 Å, 1 Mg at 2.48 to 2.57 Å and 1 Sn at 2.81 to 3.05 Å"}, "shortest_distances_of_other_pairs_Å": {"Mg–Cr": 3.72}, "lowest_mixture_of_other_formulas": [{"formula": "CrCl2", "space_group": "Pnnm", "share_of_atoms": 0.333, "formation_energy_eV_per_atom": -1.346, "structure_is_from": "the Materials Project"}, {"formula": "MgCl2", "space_group": "R-3m", "share_of_atoms": 0.333, "formation_energy_eV_per_atom": -2.155, "structure_is_from": "the Materials Project"}, {"formula": "SnCl2", "space_group": "Pnma", "share_of_atoms": 0.333, "formation_energy_eV_per_atom": -1.144, "structure_is_from": "the Materials Project"}], "energy_above_that_mixture_meV_per_atom": 34}, "notes_on_the_results": {"notes": ["The lowest orders that were compared lie within 1 meV per magnetic atom of each other, so in this method the crystal would order only below about 10 K, if at all, unless other pairs of spins couple more strongly.", "The crystal's relaxation began in space group P-31c with 18 atoms in the primitive cell, and didn't keep that symmetry.", "The magnetic order is undecided, since the lowest states are too close to rank with confidence.", "The gap depends on the order: in r²SCAN+U+rVV10 and on the same k-points, another state, with opposed spins and no net moment, has a gap that is 0.09 eV wider.", "Occupations of the d shells' natural orbitals, out of 1 for each spin, with U = 1 eV on Cr: Cr, majority 0.99 × 3, 0.97, 0.27 and minority 0.17, 0.09, 0.05, 0.04, 0.03.", "The electrons with a U may settle in several states, and this is the lowest that a search found in this cell. The orbitals with a U have less symmetry than the starting structure, and the atoms were free to follow.", "The band gap is indirect, from a point near k = (0.27, 0.66, −0.41) to a point near k = (0, 0.59, 0). Both edges of the gap belong to the majority spin. The least direct gap within one spin lies at a point near k = (0, 0.64, 0). Here k is in the reciprocal axes of the conventional cell."]}, "run_times": {"relaxation_and_ground_state": ["The learned potential PET-OMat, first guess at the structure, which DFT may not use (18 atoms): 8 s on 4 vCPUs (AMD EPYC).", "r²SCAN+U+rVV10 single point (18 atoms, 32 k-points, spin-polarised): 1.9 min on 4 vCPUs (Intel Xeon).", "r²SCAN+U+rVV10 search for the lowest filling of the orbitals, 3 runs (18 atoms, spin-polarised, light settings): from 71 s to 7.8 min (both of those: 12 k-points) on 4 vCPUs (Intel Xeon), summing to 10 min.", "r²SCAN+U+rVV10 single point, 8 runs (18 atoms, spin-polarised): from 27 s (16 k-points, light settings) to 72 s (32 k-points) on 4 vCPUs (Intel Xeon), summing to 6.0 min.", "r²SCAN+U+rVV10 single point, 19 runs (spin-polarised): from 17 s (18 atoms, 24 k-points, light settings) to 2.0 min (72 atoms, 3×3×3 k-mesh) on 16 vCPUs, summing to 11 min.", "r²SCAN+U+rVV10 relaxation, 2 runs (18 atoms, spin-polarised): 50 s (24 k-points, 9 steps) and 90 s (48 k-points, 11 steps) on 16 vCPUs (Intel Xeon).", "r²SCAN+U+rVV10 single point with band energies, 4 runs (18 atoms, spin-polarised): from 21 s (16 k-points, bands at 16 k-points) to 57 s (108 k-points, bands at 82 k-points) on 16 vCPUs (Intel Xeon), summing to 2.9 min.", "r²SCAN+U+rVV10+SOC single point with band energies (18 atoms, 16 k-points, bands at 16 k-points): 37 s on 16 vCPUs (Intel Xeon).", "Together these used 5.7 vCPU-hours."]}}